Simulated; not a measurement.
{"formula": "PNF2", "space_group": "Cmc2_1", "property": "point defect", "of": {"defect": "N on F's site"}, "method": {"name": "HSE06 supercell at one k-point, with the atoms held where r²SCAN+rVV10 left them after a search in PBEsol, and corrected for its size", "program": "VASP 6.6.1, with our DFT code for the band gap and the permittivities, and pydefect 0.10.1 for the correction"}, "notes": ["Charges from +2 to −2 were calculated, in a supercell of 64 atoms whose images lie 9.8 Å apart. There, at one mean-value k-point, away from Γ, VASP relaxed 15 defect structures with PBEsol, and then, with r²SCAN+rVV10, the best at each charge that the defect held. A relaxation stops, often at its first step in the second functional, once it is predicted to gain under 4 meV more in the first or 8 meV in the second, and that gain is counted. One that runs out of steps may have up to 50 meV left. The size correction (after Kumagai and Oba) uses a static permittivity of 2.6 to 4.9 by axis.", "Only the nearest neighbours are listed, so longer bonds may be left out.", "The remaining notes are on the crystal's structure and ground state.", "The gap of a halide in r²SCAN+rVV10 is typically 25 to 35% too narrow, by our tests."], "caution": "Some of these results are doubtful; see the notes after them.", "structure": {"cell": {"a": 8.373, "b": 5.143, "c": 4.907}, "sites": [["P", "4a", 0, 0.144, 0], ["N", "4a", 0, 0.0999, 0.3135], ["F", "8b", 0.1399, 0.3279, 0.9304]], "relaxed_in": "r²SCAN+rVV10", "starting_structure": "a calculated one from the Materials Project"}, "values": {"host_band_gap_eV": 7.66, "stable_charges": [1, 0, -1, -2], "transition_levels": [{"charges": "+1/0", "above_valence_band_eV": 2.03, "below_conduction_band_eV": 5.63}, {"charges": "0/-1", "above_valence_band_eV": 3.74, "below_conduction_band_eV": 3.92}, {"charges": "-1/-2", "above_valence_band_eV": 4.52, "below_conduction_band_eV": 3.14}]}, "ground_state": {"method": "r²SCAN+rVV10", "program": "our DFT code", "energy_above_hull_meV_per_atom": 0, "magnetic_order": "none"}, "notes_on_the_results": {"notes": ["VASP then ran HSE06 on four of the defect's structures and on the perfect cell, with the atoms held. Those are the states that were stable in r²SCAN or might become so, and the hybrid hasn't tested any other charge. The valence-band top is the perfect cell's highest level, moved by r²SCAN's step from its k-point to the true top, and the gap of 7.7 eV is HSE06's by our DFT code.", "As the Fermi level rises through the gap, the defect's charge goes from +1 to 0, then −1, then −2. (+1/0) lies 2.03 eV above the valence-band top and 5.63 eV below the conduction-band bottom. (0/−1) lies 3.74 eV above the valence-band top and 3.92 eV below the conduction-band bottom. (−1/−2) lies 4.52 eV above the valence-band top and 3.14 eV below the conduction-band bottom.", "Counting from the valence-band top, the study from r²SCAN+rVV10's energies, in the same gap, has (+1/0) at 2.06 eV; (0/−1) at 3.50 eV; (−1/−2) at 4.60 eV.", "At a charge of −2, it has 2 P at 1.50 to 1.67 Å, where F had 1 P at 1.54 Å, and lies 0.8 Å off the site, and 2 P atoms have moved 0.8 to 1.0 Å towards the defect's site. At a charge of −1, with one unpaired electron and 63% of the atoms' spin on one N, it has 2 P at 1.58 to 1.71 Å, where F had 1 P at 1.54 Å, and lies 0.8 Å off the site, and one P atom has moved 1.0 Å towards the defect's site. At a charge of 0, it has 1 N at 1.46 Å and 1 P at 1.62 Å, where F had 1 P at 1.54 Å, and lies 0.7 Å off the site, and one N atom has moved 1.1 Å towards the defect's site. At a charge of +1, with one unpaired electron and 71% of the atoms' spin on one N, it has 1 N at 1.36 Å and 1 P at 1.69 Å, where F had 1 P at 1.54 Å, and lies 0.7 Å off the site, and one N atom has moved 1.2 Å towards the defect's site.", "At a charge of +1, HSE06 leaves a force of 0.7 eV/Å, net of any in the perfect cell, on an atom, so that state might gain up to some tenths of an eV by relaxing.", "At a charge of −1 at least one starting structure didn't settle, or rearranged the whole cell, and is left out.", "HSE06 often makes so wide a gap too narrow, by a few tenths of an eV or, in the widest, by over 2 eV, so levels may lie further from one edge or both than is given, and one just inside the true gap may be missed."], "on_the_method": {"known_error": "This sort of defect wasn't checked systematically, but donors' levels deeper than 0.1 eV were 0.3 eV from measured ones on average, and anion vacancies' 0.5 eV."}}, "run_times": {"this_property": ["Our DFT code, r²SCAN single point, 2 runs (8 atoms): 6 s (96 k-points) and 10 s (392 k-points) on 4 vCPUs (AMD EPYC).", "Our DFT code, r²SCAN single point with band energies, 2 runs (8 atoms, 96 k-points): 6 s (bands at 12 k-points) and 12 s (bands at 113 k-points) on 4 vCPUs (AMD EPYC).", "Our DFT code, HSE06 single point with band energies (8 atoms, 64 k-points, bands at 3 k-points): 26 s on 16 vCPUs (AMD EPYC).", "Our DFT code, r²SCAN single point with band energies (8 atoms, 180 k-points, bands at 4 k-points): 5 s on 4 vCPUs (AMD EPYC).", "Our DFT code, r²SCAN DFPT Γ-point phonons, permittivity and Born charges with their ground state (8 atoms, 96 k-points, further k-points of its own for the field's response): 13 s on 16 vCPUs (AMD EPYC).", "pydefect, finite-size charge corrections, 19 runs: 2 to 3 s each on 4 vCPUs (AMD EPYC), summing to 41 s.", "Its runs, timed or not, include those on the perfect crystal, and the semilocal search for the defect's structures."]}}